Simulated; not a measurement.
{"formula": "ScPd9Ag2", "space_group": "P4/mmm", "property": "relaxed structure and formation energy", "method": {"name": "r²SCAN", "program": "dft", "known_error": "On alloys and other crystals with few anions or none in our tests, it missed measured formation enthalpies by 0.05 eV per atom and volumes by 1.5% on average. Its competing phases and elements may have used any of our builds. Put on one zero, their energies agreed within 0.13 meV per atom in nine of ten, but about one magnetic run in fifty ended in another state."}, "notes": ["A learned potential took the relaxation's first steps, and DFT finished it. No distortion of lower symmetry was looked for, except any that an order of spins or orbitals brings, so the crystal may be unstable against one.", "The hull is built from a list of measured and predicted phases of these elements, in the same method. Most of those were relaxed by a learned potential and then loosely by DFT, which in a few left the potential's cell as it was.", "In our tests the cohesive energies of 22 transition metals missed by 0.4 eV per atom on average, and a compound carries its elements' errors in proportion.", "The states at the Fermi level are averaged over about 0.1 eV.", "A label such as Pd1 counts that element's sites, in the structure's order.", "The formation energy is relative to hcp Sc (ferromagnetic in r²SCAN, unlike the real metal; the moments lower that metal by about 40 meV per Sc atom), fcc Pd (ferromagnetic in r²SCAN, unlike the real metal; the moments lower that metal by about 10 meV per Pd atom) and fcc Ag.", "Our list of phases has no other structure of this formula, so none was compared."], "structure": {"cell": {"a": 3.962, "c": 11.872}, "sites": [["Sc", "1a", 0, 0, 0], ["Pd", "1c", 0.5, 0.5, 0], ["Pd", "2e", 0, 0.5, 0.5], ["Pd", "2h", 0.5, 0.5, 0.3323], ["Pd", "4i", 0, 0.5, 0.1655], ["Ag", "2g", 0, 0, 0.3345]], "relaxed_in": "r²SCAN", "before_relaxation": {"source": "a calculated one from the Alexandria database", "space_group": "P4/mmm", "cell": {"a": 4.002, "c": 12.005}, "sites": [["Sc", "1a", 0, 0, 0], ["Pd", "1c", 0.5, 0.5, 0], ["Pd", "2e", 0, 0.5, 0.5], ["Pd", "2h", 0.5, 0.5, 0.3321], ["Pd", "4i", 0, 0.5, 0.1652], ["Ag", "2g", 0, 0, 0.3343]]}}, "values": {"formation_energy_eV_per_atom": -0.314, "energy_above_hull_meV_per_atom": 21, "cohesive_energy_eV_per_atom": 4.2, "band_gap_eV": 0.0, "states_at_fermi_level_per_eV_per_atom": 0.85, "unenhanced_sommerfeld_coefficient_mJ_per_K2_per_mol_of_atoms": 2.01, "density_g_per_cm3": 10.86, "volume_Å3_per_atom": 15.53, "magnetic_order": "none", "dimensions_of_bonding": 3, "is_polar": false, "nearest_neighbours_Å": {"Pd–Ag": 2.79, "Pd–Pd": 2.79, "Sc–Pd": 2.79}, "neighbours": {"Sc": "12 Pd (8 at 2.79 and 4 at 2.80 Å) [cuboctahedron]", "Pd1": "8 Pd at 2.79 Å and 4 Sc at 2.80 Å [cuboctahedron]", "Pd2": "4 Ag at 2.79 Å and 8 Pd (4 at 2.80 and 4 at 2.81 Å) [cuboctahedron]", "Pd3": "8 Pd (4 at 2.80 and 4 at 2.81 Å) and 4 Ag at 2.80 Å [cuboctahedron]", "Pd4": "2 Sc at 2.79 Å, 8 Pd (2 at 2.79 and 6 at 2.80 Å) and 2 Ag at 2.82 Å [cuboctahedron]", "Ag": "12 Pd (4 at 2.79, 4 at 2.80 and 4 at 2.82 Å) [cuboctahedron]"}, "shortest_distances_of_other_pairs_Å": {"Ag–Ag": 3.93, "Sc–Sc": 3.96, "Sc–Ag": 3.97}, "lowest_mixture_of_other_formulas": [{"formula": "ScPd8", "space_group": "I4/mmm", "share_of_atoms": 0.5, "formation_energy_eV_per_atom": -0.417, "structure_is_from": "Alexandria"}, {"formula": "PdAg", "space_group": "R-3m", "share_of_atoms": 0.333, "formation_energy_eV_per_atom": -0.076, "structure_is_from": "the Materials Project"}, {"formula": "ScPd5", "space_group": "Cmmm", "share_of_atoms": 0.167, "formation_energy_eV_per_atom": -0.607, "structure_is_from": "OQMD"}], "energy_above_that_mixture_meV_per_atom": 21}, "notes_on_the_results": {"notes": ["No lower state came from starting with parallel or opposed spins."]}, "run_times": {"relaxation_and_ground_state": ["The learned potential PET-MAD, first guess at the structure, which DFT may not use (12 atoms): 10 s on 4 vCPUs (AMD EPYC).", "r²SCAN single point, 16 runs (12 atoms): from 13 s (196 k-points, light settings) to 36 s (243 k-points, spin-polarised, light settings) on 4 vCPUs (Intel Xeon), summing to 7.4 min.", "r²SCAN single point, 6 runs (spin-polarised, light settings): from 17 s (24 atoms, 98 k-points) to 31 s (12 atoms, 243 k-points) on 16 vCPUs (Intel Xeon), summing to 2.4 min.", "r²SCAN relaxation (12 atoms, 196 k-points, 5 steps): 9 s on 16 vCPUs (Intel Xeon).", "r²SCAN single point with band energies (12 atoms, 256 k-points, bands at 126 k-points): 15 s on 16 vCPUs (Intel Xeon).", "Together these used 75 vCPU-minutes."]}}